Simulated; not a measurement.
{"material": "amorphous SnSrO₃ on GaN", "family": "amorphous insulators on GaN and silicon carbide", "design": {"channel": "GaN", "host": "Sr", "guest": "Sn", "share": 0.5, "nitrogen": 0}, "what": "one cell of amorphous SnSrO₃", "formula": "Sn21Sr21O63", "method": "Quenched from the melt with the learned potential PET-MAD, which also gave the vibrations, and relaxed with its cell in r²SCAN (our DFT code). The gap with vibrations is from one snapshot, so its difference from the gap at rest is noisy. A gap is at Γ. It passes over one filled level for every 20 anions, and up to as many empty ones that are spread over fewer than ten atoms. The optical permittivity is from r²SCAN in VASP.", "check_against_measurements": {"summary": "Barriers for holes were compared with 18 photoemission values from three groups, mostly of simple oxides on GaN. A change of insulator within one group's values was 0.63 eV off, against 1.03 eV for predicting no change, but among the metal oxides alone it was hardly better than predicting no change. Barriers for electrons failed the same check (1.6 eV off, no better than no change), and oxynitrides, the interface's own dipole and the other properties are unchecked.", "properties": {"barrier for holes": {"bar": "missed, with an error in a change of 0.63 eV, where 0.5 was allowed and predicting no change gives 1.03", "least_change_taken_as_resolved": "0.65 eV"}}, "failed": {"barrier for electrons": "an error in a change of 1.63 eV, against a bar of 0.50 and 1.60 for predicting no change"}}, "known_limit": "Against 12 measured cases on GaN and SiC, ten of this method's conduction edges were within about 0.8 eV, as often high as low. MgO's was about 3 eV too low, and that of an oxide of Al and Ti 1.5 eV too high. So a change in the barrier for electrons between insulators was no better than predicting none.", "caveats": ["By our own rule, a cell is partly crystallised if its cations' strongest Bragg peak is over half a perfect crystal's. Glassy ones have 0.15 to 0.4 of it, and some lie between.", "The hybrid's gaps of these glasses can miss those of real films by about 2 eV either way. Silica's is 9.9 eV against a measured 8.9 (Afanas'ev and Stesmans, 2000), and MgO's barriers on GaN are 2.3 eV for holes and 0.1 for electrons, against a measured 1.2 and 2.8 (Supardan and colleagues, 2019)."], "quench_ps": 13.8, "partly_crystallised": false, "density_g_cm3": 5.042, "optical_permittivity_zz": 3.318, "gap_ev": {"r2scan": 2.32, "hse06": 3.326, "dielectric_dependent_pbe0": 4.539, "dielectric_dependent_pbe0_with_vibrations": 4.301}, "cations": {"Sn": {"anions_around": 4.952, "median_bond_angstrom": 2.026}, "Sr": {"anions_around": 6.19, "median_bond_angstrom": 2.548}}, "largest_force_left_ev_angstrom": 0.015, "structure_from_learned_potential": {"lattice_angstrom": [[12.08, 0.0, 0.0], [0.0, 12.08, 0.0], [0.0, 0.0, 12.08]], "sites_fractional": [["O", 0.6142, 0.6225, 0.6859], ["Sn", 0.0028, 0.784, 0.4359], ["Sr", 0.127, 0.5903, 0.2558], ["Sr", 0.6315, 0.7939, 0.4465], ["Sn", 0.0464, 0.6532, 0.9667], ["Sn", 0.1959, 0.0474, 0.3846], ["O", 0.8196, 0.5238, 0.665], ["O", 0.1001, 0.427, 0.7986], ["O", 0.8538, 0.4493, 0.3166], ["O", 0.2963, 0.2727, 0.7132], ["O", 0.2425, 0.9124, 0.3009], ["O", 0.864, 0.2281, 0.4343], ["Sr", 0.5096, 0.9313, 0.7146], ["Sr", 0.2874, 0.829, 0.5125], ["O", 0.0424, 0.785, 0.2756], ["Sr", 0.3318, 0.4475, 0.4403], ["Sn", 0.2746, 0.0954, 0.7022], ["Sr", 0.8518, 0.8393, 0.1777], ["Sn", 0.5044, 0.5919, 0.2215], ["Sn", 0.4433, 0.1635, 0.316], ["O", 0.5039, 0.0198, 0.2824], ["O", 0.2806, 0.1524, 0.2723], ["O", 0.8904, 0.0391, 0.5718], ["O", 0.0373, 0.9574, 0.8732], ["O", 0.6353, 0.8697, 0.1271], ["Sn", 0.9326, 0.4582, 0.7654], ["Sr", 0.4155, 0.8594, 0.1936], ["O", 0.9525, 0.6147, 0.8336], ["O", 0.2437, 0.9257, 0.0386], ["Sr", 0.8387, 0.4698, 0.1139], ["O", 0.4437, 0.2686, 0.4332], ["O", 0.6887, 0.8499, 0.6293], ["Sr", 0.7855, 0.7148, 0.7493], ["O", 0.6981, 0.6826, 0.9211], ["O", 0.8027, 0.65, 0.2015], ["Sr", 0.7121, 0.3132, 0.3315], ["O", 0.8712, 0.0357, 0.2739], ["Sn", 0.6671, 0.4978, 0.5874], ["Sr", 0.5093, 0.2598, 0.6231], ["O", 0.3077, 0.6301, 0.5392], ["O", 0.0182, 0.7884, 0.0533], ["O", 0.8428, 0.9242, 0.7806], ["O", 0.2424, 0.7206, 0.1507], ["Sr", 0.645, 0.0729, 0.1198], ["Sn", 0.1389, 0.3137, 0.6741], ["O", 0.1643, 0.4029, 0.3195], ["O", 0.3624, 0.5173, 0.2409], ["O", 0.6987, 0.5997, 0.4566], ["O", 0.386, 0.636, 0.7776], ["Sn", 0.7588, 0.9899, 0.654], ["Sr", 0.0535, 0.9486, 0.672], ["O", 0.1686, 0.4269, 0.5629], ["O", 0.7909, 0.147, 0.8248], ["O", 0.7866, 0.2284, 0.1361], ["Sr", 0.3102, 0.8066, 0.8791], ["Sn", 0.889, 0.0332, 0.8977], ["O", 0.6849, 0.4182, 0.9942], ["Sn", 0.9201, 0.1297, 0.1402], ["Sr", 0.7994, 0.2424, 0.6252], ["O", 0.4312, 0.1075, 0.7464], ["O", 0.8406, 0.786, 0.4034], ["O", 0.5908, 0.2176, 0.977], ["Sn", 0.1447, 0.853, 0.1614], ["O", 0.4942, 0.4828, 0.5733], ["O", 0.2202, 0.1303, 0.8808], ["O", 0.0515, 0.9607, 0.4416], ["O", 0.6434, 0.0966, 0.6267], ["O", 0.1903, 0.6513, 0.8967], ["O", 0.2393, 0.3123, 0.0795], ["O", 0.506, 0.7242, 0.3105], ["Sn", 0.9383, 0.0872, 0.4155], ["Sr", 0.0008, 0.3863, 0.4405], ["Sn", 0.83, 0.6077, 0.356], ["Sr", 0.0693, 0.3306, 0.9748], ["O", 0.9913, 0.1458, 0.9779], ["O", 0.4703, 0.7938, 0.5739], ["O", 0.8762, 0.3669, 0.891], ["O", 0.1182, 0.1458, 0.6597], ["O", 0.6477, 0.3525, 0.7593], ["O", 0.4451, 0.4139, 0.9882], ["O", 0.0678, 0.0145, 0.1378], ["O", 0.6084, 0.4638, 0.2054], ["O", 0.6793, 0.3518, 0.5217], ["Sn", 0.4499, 0.6377, 0.6269], ["Sn", 0.5982, 0.7758, 0.0025], ["Sn", 0.172, 0.2746, 0.224], ["Sr", 0.2975, 0.5347, 0.0454], ["O", 0.5392, 0.2375, 0.2015], ["O", 0.9692, 0.3402, 0.649], ["O", 0.2606, 0.9278, 0.7167], ["O", 0.0172, 0.2632, 0.1688], ["O", 0.0463, 0.5243, 0.069], ["O", 0.0847, 0.1687, 0.3697], ["Sn", 0.5613, 0.3534, 0.0848], ["Sn", 0.7217, 0.2889, 0.8918], ["O", 0.2915, 0.0451, 0.5167], ["O", 0.5019, 0.8645, 0.9067], ["Sn", 0.1334, 0.0373, 0.9807], ["Sr", 0.1801, 0.5968, 0.6888], ["Sr", 0.5615, 0.5347, 0.8651], ["Sr", 0.3846, 0.2341, 0.9087], ["O", 0.8304, 0.0061, 0.0476], ["O", 0.489, 0.6614, 0.0663], ["O", 0.9893, 0.6121, 0.4153], ["O", 0.0879, 0.7737, 0.5745]]}, "structure_after_r2scan": {"lattice_angstrom": [[12.184, 0.371, 0.11], [0.371, 12.272, 0.047], [0.11, 0.047, 11.776]], "sites_fractional": [["O", 0.6155, 0.6159, 0.7009], ["Sn", 0.0065, 0.7821, 0.4185], ["Sr", 0.1302, 0.5599, 0.2278], ["Sr", 0.6232, 0.7905, 0.4338], ["Sn", 0.0572, 0.661, 0.9536], ["Sn", 0.1964, 0.0093, 0.3536], ["O", 0.8258, 0.5276, 0.6641], ["O", 0.0953, 0.4396, 0.815], ["O", 0.8667, 0.4658, 0.2988], ["O", 0.2876, 0.301, 0.7778], ["O", 0.24, 0.878, 0.26], ["O", 0.8839, 0.2365, 0.4397], ["Sr", 0.4959, 0.9347, 0.6945], ["Sr", 0.3115, 0.7667, 0.4465], ["O", 0.0445, 0.7581, 0.2548], ["Sr", 0.3329, 0.4423, 0.4509], ["Sn", 0.2886, 0.1169, 0.7548], ["Sr", 0.8522, 0.8459, 0.1737], ["Sn", 0.4485, 0.6235, 0.2203], ["Sn", 0.4467, 0.1596, 0.3433], ["O", 0.5236, 0.024, 0.3003], ["O", 0.2985, 0.1263, 0.2671], ["O", 0.9065, 0.0348, 0.5693], ["O", 0.0423, 0.9647, 0.839], ["O", 0.6268, 0.889, 0.1112], ["Sn", 0.9272, 0.4651, 0.7819], ["Sr", 0.4259, 0.9031, 0.1797], ["O", 0.9378, 0.6214, 0.8386], ["O", 0.2402, 0.906, 0.0219], ["Sr", 0.8268, 0.5339, 0.0778], ["O", 0.4174, 0.2476, 0.4735], ["O", 0.6835, 0.8586, 0.6106], ["Sr", 0.7709, 0.7212, 0.7545], ["O", 0.7059, 0.6658, 0.9486], ["O", 0.7778, 0.6759, 0.2123], ["Sr", 0.7385, 0.3288, 0.329], ["O", 0.8555, 0.0595, 0.2699], ["Sn", 0.6758, 0.5033, 0.5897], ["Sr", 0.532, 0.2682, 0.6468], ["O", 0.3065, 0.6095, 0.5707], ["O", 0.0022, 0.7997, 0.0281], ["O", 0.8192, 0.9249, 0.7825], ["O", 0.1965, 0.683, 0.0687], ["Sr", 0.6611, 0.0821, 0.1419], ["Sn", 0.1448, 0.3254, 0.6931], ["O", 0.1707, 0.3817, 0.3263], ["O", 0.3116, 0.5923, 0.2985], ["O", 0.7048, 0.605, 0.4591], ["O", 0.4046, 0.6021, 0.8089], ["Sn", 0.7652, 0.9852, 0.6342], ["Sr", 0.117, 0.9583, 0.6355], ["O", 0.1668, 0.4231, 0.5661], ["O", 0.7978, 0.1582, 0.8386], ["O", 0.7979, 0.2266, 0.0951], ["Sr", 0.3222, 0.7824, 0.8795], ["Sn", 0.8904, 0.0283, 0.8839], ["O", 0.6775, 0.4188, 0.0441], ["Sn", 0.9286, 0.1206, 0.126], ["Sr", 0.8129, 0.2426, 0.6446], ["O", 0.4467, 0.1261, 0.7643], ["O", 0.8449, 0.7912, 0.3995], ["O", 0.5837, 0.2272, 0.0137], ["Sn", 0.1369, 0.8287, 0.1335], ["O", 0.5073, 0.4792, 0.5795], ["O", 0.2313, 0.1301, 0.9174], ["O", 0.0415, 0.9494, 0.3991], ["O", 0.6628, 0.1089, 0.6134], ["O", 0.1698, 0.6679, 0.8334], ["O", 0.2355, 0.3015, 0.0903], ["O", 0.476, 0.7542, 0.3075], ["Sn", 0.9436, 0.0904, 0.4077], ["Sr", 0.0041, 0.3916, 0.4479], ["Sn", 0.8358, 0.6169, 0.3562], ["Sr", 0.0582, 0.3271, 0.991], ["O", 0.9978, 0.1374, 0.9647], ["O", 0.4666, 0.7704, 0.5779], ["O", 0.8686, 0.3855, 0.9145], ["O", 0.1549, 0.162, 0.6655], ["O", 0.6604, 0.3488, 0.7964], ["O", 0.4338, 0.4229, 0.0077], ["O", 0.0672, 0.9998, 0.1311], ["O", 0.5362, 0.484, 0.2365], ["O", 0.6989, 0.3574, 0.5276], ["Sn", 0.4493, 0.6237, 0.6481], ["Sn", 0.5982, 0.7776, 0.0011], ["Sn", 0.1725, 0.2507, 0.2352], ["Sr", 0.275, 0.4985, 0.9075], ["O", 0.5467, 0.2515, 0.2457], ["O", 0.9764, 0.3411, 0.6707], ["O", 0.286, 0.954, 0.75], ["O", 0.0189, 0.2425, 0.1772], ["O", 0.0343, 0.5275, 0.0476], ["O", 0.0999, 0.1472, 0.3662], ["Sn", 0.5427, 0.3651, 0.1175], ["Sn", 0.7327, 0.2856, 0.939], ["O", 0.276, 0.9699, 0.4881], ["O", 0.5172, 0.8424, 0.8744], ["Sn", 0.1306, 0.0212, 0.9657], ["Sr", 0.127, 0.6091, 0.6447], ["Sr", 0.5774, 0.5215, 0.8845], ["Sr", 0.389, 0.2342, 0.9562], ["O", 0.8391, 0.0035, 0.0422], ["O", 0.4676, 0.6995, 0.0691], ["O", 0.9908, 0.6117, 0.4256], ["O", 0.1087, 0.7797, 0.5429]]}, "run_times": ["r²SCAN and HSE06 on the channel's crystal in our DFT code (4 atoms): 11 s on 16 vCPUs (Intel Xeon).", "melt, quench and vibrations of the glass with PET-MAD, 6 runs (105 atoms): 1,059 to 1,743 s each on 4 vCPUs (AMD EPYC, Intel Xeon).", "r²SCAN relaxation of the glass in our DFT code, 6 runs (105 atoms): 160 to 940 s each on 16 vCPUs (AMD EPYC, Intel Xeon).", "levels of the glass in our DFT code, once with HSE06 and twice with dielectric-dependent PBE0, 6 runs (105 atoms): 333 to 503 s each on 16 vCPUs (AMD EPYC).", "melt and quench of the insulator on the channel with PET-MAD, 10 runs (287 atoms): 869 to 1,868 s each on 16 vCPUs (AMD EPYC, Intel Xeon).", "r²SCAN relaxation of the stack in our DFT code, 10 runs (377 atoms): 442 to 875 s each on 16 vCPUs (AMD EPYC, Intel Xeon)."]}